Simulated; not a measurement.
{"formula": "SnGe2F8", "space_group": "C2/m", "property": "dielectric response", "method": {"name": "r²SCAN perturbation theory for the field, and r²SCAN+rVV10 finite displacements for the vibrations, at 0 K", "program": "dft", "known_error": "In our tests against measurements, in r²SCAN, electronic permittivities of main-group and closed-shell compounds were typically 4% too high (65 crystals), and static ones under 20 were 4% off (85, mostly measured at room temperature)."}, "notes": ["The indices and the reflectance, at normal incidence, hold well below the gap and above the vibrations, and the polarisability is by Clausius and Mossotti's relation. A single permittivity is a mean over directions, and the single index and the reflectance follow from the mean electronic permittivity. The principal indices are listed lowest first, and the birefringence is their spread.", "Tensors have x along a and y in the plane of a and b, and a Born tensor is that of the atom at its site's listed position, with a row for each direction of the field. An element's sites are numbered in the structure's order.", "The listed frequencies are harmonic, at Γ and transverse, with each degenerate set given once. Stability away from Γ wasn't calculated.", "The values leave out spin–orbit coupling.", "The remaining notes are on the crystal's structure and ground state.", "The gap of a halide in r²SCAN+rVV10 is typically 25 to 35% too narrow, by our tests."], "structure": {"cell": {"a": 9.178, "b": 7.176, "c": 5.093, "beta": 104.31}, "sites": [["Sn", "2a", 0, 0, 0], ["Ge", "4i", 0.3565, 0, 0.7203], ["F", "4i", 0.1292, 0, 0.738], ["F", "4i", 0.3864, 0, 0.0905], ["F", "8j", 0.1273, 0.1941, 0.218]], "relaxed_in": "r²SCAN+rVV10", "starting_structure": "a calculated one from the Alexandria database"}, "values": {"static_permittivity": 15.7, "electronic_permittivity": 2.72, "ionic_permittivity": 13.0, "refractive_index": 1.65, "principal_refractive_indices": [1.58, 1.668, 1.694], "birefringence": 0.114, "reflectance_below_the_gap": 0.06, "electronic_polarisability_Å3_per_formula_unit": 14.1, "static_permittivity_tensor": [[19.8, 0, 3.98], [0, 22.2, 0], [3.98, 0, 5.32]], "electronic_permittivity_tensor": [[2.78, 0, 0.02], [0, 2.87, 0], [0.02, 0, 2.5]], "born_charges_e": [{"site": "Sn", "mean": 4.17, "tensor": [[4.37, 0, -0.45], [0, 4.48, 0], [0.17, 0, 3.65]]}, {"site": "Ge", "mean": 2.83, "tensor": [[2.83, 0, 0.46], [0, 3.13, 0], [0.21, 0, 2.55]]}, {"site": "F1", "mean": -1.25, "tensor": [[-2.34, 0, 0.58], [0, -0.59, 0], [0.31, 0, -0.82]]}, {"site": "F2", "mean": -1.16, "tensor": [[-1.15, 0, -0.47], [0, -0.47, 0], [-0.17, 0, -1.86]]}, {"site": "F3", "mean": -1.25, "tensor": [[-0.76, -0.22, -0.17], [-0.28, -2.15, -0.5], [-0.22, -0.27, -0.85]]}], "infrared_active_frequencies_cm-1": [97, 104, 124, 131, 142, 151, 197, 226, 240, 262, 300, 468, 501, 505, 549], "permittivity_that_each_adds": [3.85, 2.96, 2.67, 0.79, 0.48, 1.16, 0.04, 0.25, 0.01, 0.0, 0.04, 0.11, 0.28, 0.19, 0.19], "other_optical_frequencies_cm-1": [47, 95, 98, 110, 138, 171, 181, 243, 243, 279, 314, 400, 419, 490, 562], "highest_polar_longitudinal_frequency_cm-1": 622}, "ground_state": {"method": "r²SCAN+rVV10", "program": "dft", "energy_above_hull_meV_per_atom": 88, "magnetic_order": "none"}, "notes_on_the_results": {"notes": ["Light that passes straight through the layers has indices of 1.668 and 1.694, which differ by 0.026.", "For a field straight across the layers the static permittivity is 5.32. Of the 13.0 that the ions add to the mean permittivity, 3.85 comes from the vibration at 97 cm⁻¹ (kinetic energy 52% Ge, 33% F and 16% Sn), 2.96 from that at 104 cm⁻¹ (52% F and 40% Ge) and 2.67 from that at 124 cm⁻¹ (85% F and 10% Ge). The polar vibrations' mean frequency, weighted by what each adds and taken over inverse squares, is 115 cm⁻¹.", "The lowest optical vibration's kinetic energy is 93% F, and the highest one's 99% F.", "The structure's symmetry forbids piezoelectricity."]}, "run_times": {"this_property": ["r²SCAN+rVV10 finite-difference Γ-point phonons with their ground state (11 atoms, 60 k-points): 53 s on 16 vCPUs (Intel Xeon).", "r²SCAN DFPT permittivity and Born charges with their ground state (11 atoms, 60 k-points, further k-points of its own for the field's response): 19 s on 16 vCPUs (AMD EPYC).", "Together these used 19 vCPU-minutes."]}}